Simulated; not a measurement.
{"material": "amorphous W₇₆Mo₂₄", "nominal_atomic_percent": {"Mo": 24.0, "W": 76.0}, "how_its_cells_were_made": "The learned potential PET-MAD-S 1.6 cooled 6 melts of about 100 atoms (starting temperature 3000 to 3200 K) at 23 to 76 K/ps, with its pressure corrected to DFT's, to 45% of their starting temperature, and then to 300 K in a few ps. VASP, in r²SCAN at one k-point, without spin, then relaxed each glass's atoms and volume at 0 K. So fast a quench leaves more disorder than a real glass has, and the composition may really crystallise or unmix.", "cell": "Number 1 of 4. One cell's values scatter about the glass's.", "atoms_in_the_cell": {"Mo": 24, "W": 76}, "structure": {"method": "A learned potential's quench, relaxed in r²SCAN by VASP.", "cubic_cell_side_angstrom": 11.78, "positions_angstrom": {"Mo": [[6.28, 11.48, 2.61], [0.13, 11.0, 1.43], [2.54, 3.22, 1.69], [10.97, 8.51, 9.84], [0.45, 1.22, 5.52], [3.23, 7.44, 1.34], [6.71, 3.88, 11.42], [9.17, 0.02, 2.14], [7.11, 7.81, 7.05], [5.86, 0.07, 5.6], [11.49, 3.44, 0.12], [0.62, 10.73, 10.47], [7.77, 5.47, 2.04], [4.62, 9.6, 6.56], [0.37, 8.55, 5.23], [11.52, 1.87, 2.58], [4.7, 6.7, 5.7], [1.87, 7.64, 10.06], [3.97, 5.6, 11.08], [10.47, 0.76, 11.72], [4.02, 0.48, 1.51], [9.25, 6.46, 9.08], [10.03, 8.48, 7.26], [4.57, 8.34, 11.0]], "W": [[9.23, 4.23, 3.72], [5.17, 11.12, 11.14], [8.0, 1.05, 7.28], [2.47, 5.41, 8.35], [1.51, 0.34, 7.89], [3.38, 2.41, 8.46], [1.27, 3.3, 7.24], [1.66, 5.79, 5.48], [4.91, 4.72, 1.63], [11.56, 5.98, 10.56], [1.04, 7.05, 2.99], [2.61, 10.04, 0.13], [11.16, 4.01, 5.65], [5.48, 6.94, 3.1], [9.11, 2.19, 10.13], [9.19, 2.95, 1.29], [4.53, 7.2, 8.47], [4.89, 0.0, 8.19], [9.7, 10.06, 0.06], [7.8, 8.61, 2.48], [6.66, 2.65, 2.02], [7.68, 10.27, 7.06], [3.15, 9.8, 9.12], [4.56, 2.18, 3.79], [1.54, 5.54, 0.79], [7.85, 3.9, 8.7], [1.96, 0.63, 3.3], [10.48, 11.04, 6.39], [5.95, 9.36, 9.05], [10.69, 6.53, 4.51], [9.14, 8.7, 4.85], [10.26, 11.31, 8.98], [6.18, 9.13, 4.56], [3.25, 5.25, 3.54], [4.99, 4.33, 9.1], [8.47, 8.93, 9.47], [2.1, 3.72, 10.44], [3.88, 4.09, 6.14], [11.26, 10.94, 3.95], [7.03, 9.45, 11.78], [1.52, 1.25, 0.46], [0.17, 6.49, 7.6], [4.34, 2.57, 11.54], [2.5, 7.94, 7.02], [10.61, 8.7, 2.51], [6.24, 6.86, 0.59], [1.82, 9.67, 2.8], [6.06, 4.34, 4.28], [4.03, 10.92, 4.04], [8.29, 11.1, 4.49], [0.63, 9.52, 7.94], [4.82, 9.37, 1.87], [10.88, 4.11, 8.87], [1.9, 10.51, 5.7], [10.52, 5.96, 1.58], [7.36, 0.9, 0.24], [0.27, 4.45, 2.98], [7.29, 1.79, 4.35], [6.12, 1.84, 9.59], [7.57, 6.45, 4.66], [8.34, 3.56, 6.12], [7.64, 11.43, 9.69], [9.09, 4.84, 11.15], [0.36, 1.77, 9.75], [9.84, 1.57, 4.68], [3.26, 8.19, 4.27], [1.88, 3.11, 4.47], [9.31, 5.88, 6.6], [6.7, 6.49, 9.8], [10.51, 1.86, 7.49], [6.38, 5.33, 7.05], [5.82, 2.56, 6.81], [9.12, 7.5, 0.03], [3.08, 0.57, 10.26], [0.44, 8.23, 0.5], [3.27, 1.24, 5.93]]}}, "density": {"method": "The volume that VASP's r²SCAN gave after the learned potential's quench.", "known_error": "Against 31 measured amorphous metals it was 3% high on average, and its root-mean-square error in a change was 9%.", "g_per_cm3": 16.5}, "resistivity": {"method": "Calculated by the Kubo–Greenwood formula, in r²SCAN without spin, by our plane-wave PAW DFT code, at 500 eV on a shifted 3×3×3 mesh. The formula's delta function is broadened to a half-width of 0.1 eV at 1/e of its height. The conductivity is averaged over the axes. The structure is VASP's relaxed one, with no thermal motion, so the temperature enters only by the Fermi function. Spin–orbit coupling, localisation beyond the cell, and a real sample's impurities, voids and surfaces are left out.", "known_error": "It narrowly missed our bar on 93 measured amorphous metals with under 40% of Mn, Fe and Co. It was about 10% low on average, and the root-mean-square error of the logarithm was 26% (32% among films), against 53% for one constant. By a split made afterwards, the 71 that are based on transition metals give 21% against 28%, with 83% of clearly different pairs in the right order, where our bar is 85%. All ten that measure over 300 µΩ cm came out at 0.4 to 0.7 of that. Only one of the 93 held nitrogen, and none was a boride or phosphide of an early transition metal.", "cautions": ["Some of these results are doubtful; see the notes after them."], "at_300_k_microohm_cm": 124.0, "at_other_broadenings_microohm_cm": {"0.05 eV": 121.0, "0.2 eV": 121.0, "0.4 eV": 116.0}, "notes_on_the_results": {"cautions": ["In this cell, Bragg reflections are stronger than in most of our glasses, and such partial order can lower the resistivity.", "Among the checked alloys that were calculated at 100 to 200 µΩ cm, one constant did as well as this method (22%), so a small difference from another such alloy may not be real."]}}, "density_of_states": {"method": "Our sums over the same levels, in r²SCAN without spin, by our plane-wave PAW DFT code, each broadened by exp(−x²/s²) with s = 0.15 eV, and counting both spins.", "known_error": "It wasn't checked against measurements. A measured Sommerfeld coefficient is larger than the bare one, by the electrons' coupling to vibrations and spins.", "at_the_fermi_level_per_ev_and_atom": 0.72}, "run_times": ["r²SCAN ground state and Kubo–Greenwood sums in our DFT code (100 atoms): 318 s on 16 vCPUs (AMD EPYC)."]}